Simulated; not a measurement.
{"formula": "BeSnAsP", "space_group": "Cc", "property": "surface energy and band edges", "of": {"face": "(0 0 1)", "terminations": ["BeSn, with AsP at 1.38 Å beneath it as cut", "AsP, with BeSn at 1.38 Å beneath it as cut"]}, "method": {"name": "r²SCAN on a slab", "program": "dft"}, "notes": ["The cut breaks 3.3 Be–As (2.28 Å), 3.3 Be–P (2.19 Å), 3.3 Sn–As (2.60 Å) and 3.3 Sn–P (2.53 Å) bonds per nm², for the two new faces together.", "The slab's two sides differ, so its energy and stress are their means, and any pair of numbers is in the order of the terminations.", "The slab is bare and stoichiometric. A learned potential (PET-OMat) chose its cut.", "The values leave out spin–orbit coupling."], "caution": "Some of these results are doubtful; see the notes after them.", "values": {"mean_surface_energy_J_per_m2": null, "ionisation_energy_eV": null, "electron_affinity_eV": null}, "structure": {"cell": {"a": 7.8, "b": 7.793, "c": 6.754, "beta": 125}, "sites": [["Be", "4a", 0, 0.1161, 0], ["Sn", "4a", 0.0118, 0.3711, 0.4994], ["As", "4a", 0.354, 0.152, 0.2493], ["P", "4a", 0.406, 0.4002, 0.7498]], "relaxed_in": "r²SCAN", "starting_structure": "a calculated one from the Open Quantum Materials Database", "slab": {"atoms": 32, "thickness_A": 22.1, "surface_cell": {"a": 5.51, "b": 5.51, "gamma": 90.0}}}, "ground_state": {"method": "r²SCAN", "program": "dft", "energy_above_hull_meV_per_atom": 5, "magnetic_order": "none"}, "notes_on_the_results": {"notes": ["As cut, the slab has an electric field inside, from a polar cut or from charge that passes between its sides, and it wasn't relaxed. Another termination of this face needn't have one. Such a field tilts a slab's levels, and makes its energy depend on its thickness. So its figures are unreliable, and none is given as a value.", "The remaining notes are on the crystal's structure and ground state.", "At its size, the gap in r²SCAN is typically 20 to 40% too narrow, by our tests, and can be under half the real one."], "on_the_method": {"known_error": "None applies, since it gives no value."}}, "run_times": {"this_property": ["The learned potential PET-OMat, first guess at the structure, which DFT may not use (8 atoms): 10 s on 4 vCPUs (AMD EPYC).", "The learned potential PET-OMat, screening and relaxations of candidate slabs, 5 runs (at most 128 atoms): from 55 s (1 face) to 3.6 min (13 faces) on 16 vCPUs, summing to 7.6 min.", "r²SCAN relaxation in a fixed cell (24 atoms, 9 k-points, cell with vacuum, 5 steps): 21 s on 16 vCPUs (AMD EPYC).", "r²SCAN single point (24 atoms, 25 k-points, cell with vacuum): 20 s on 16 vCPUs (AMD EPYC).", "r²SCAN single point, 3 runs (8 atoms): from 18 s (225 k-points) to 67 s (1,120 k-points) on 4 vCPUs, summing to 1.9 min.", "r²SCAN relaxation in a fixed cell, 7 runs (cell with vacuum): from 18 s (24 atoms, 9 k-points, 5 steps) to 54 s (64 atoms, 8 k-points, 7 steps) on 16 vCPUs (AMD EPYC), summing to 4.0 min.", "r²SCAN single point, 18 runs: from 12 s (16 atoms, 126 k-points) to 93 s (40 atoms, 80 k-points, cell with vacuum) on 16 vCPUs (AMD EPYC), summing to 11 min.", "r²SCAN single point, 7 runs: from 7 s (8 atoms, 63 k-points) to 23 s (24 atoms, 9 k-points, cell with vacuum) on 4 vCPUs (AMD EPYC), summing to 1.8 min.", "r²SCAN single point with band energies, 4 runs (cell with vacuum): from 51 s (40 atoms, 25 k-points, bands at 20 k-points) to 2.4 min (64 atoms, 18 k-points, bands at 22 k-points) on 16 vCPUs (AMD EPYC), summing to 5.0 min.", "r²SCAN single point with band energies, 2 runs (8 atoms, bands at 1 k-point): 8 s (45 k-points) and 12 s (100 k-points) on 4 vCPUs (AMD EPYC).", "HSE06 single point with band energies (8 atoms, 100 k-points, bands at 4 k-points): 31 s on 16 vCPUs (AMD EPYC).", "HSE06 single point, 4 runs (cell with vacuum): from 37 s (24 atoms, 9 k-points) to 2.0 min (48 atoms, 6 k-points) on 16 vCPUs (AMD EPYC), summing to 3.9 min.", "Together these used 9.0 vCPU-hours.", "These runs were for 6 cuts of its faces together."]}}